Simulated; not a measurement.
{"formula": "Sr10CuRu4O20", "space_group": "I4/m", "property": "relaxed structure and formation energy", "method": {"name": "r²SCAN+U (U = 3 eV on Cu)", "program": "dft", "known_error": "On oxides, oxysalts and halides of mono- and divalent Cu in our tests, each left out of the fit of its elements' energies, it missed measured formation enthalpies by 0.02 eV per atom on average. Its competing phases and elements may have used any of our builds. Put on one zero, their energies agreed within 0.13 meV per atom in nine of ten, but about one magnetic run in fifty ended in another state."}, "notes": ["A learned potential took the relaxation's first steps, and DFT finished it. No distortion of lower symmetry was looked for, except any that an order of spins or orbitals brings, so the crystal may be unstable against one.", "The hull is built from a list of measured and predicted phases of these elements, in the same method. Most of those were relaxed by a learned potential and then loosely by DFT, which in a few left the potential's cell as it was.", "The energies of the metals with a U, and of O₂, F₂ and Cl₂, each have a shift that is fitted to measured formation enthalpies.", "A label such as Sr1 counts that element's sites, in the structure's order.", "The formation energy is relative to fcc Sr (ferromagnetic in r²SCAN, unlike the real metal; the moments lower that metal by about 8 meV per Sr atom), Cu's fitted energy, hcp Ru and O₂'s fitted energy.", "Our list of phases has no other structure of this formula, so none was compared.", "The relaxed crystal is itself among the listed phases, one from the Materials Project.", "The calculation leaves out spin–orbit coupling, which is strong on Ru, and can change or remove the moments, and with them the order and any gap.", "r²SCAN+U can choose the wrong magnetic order, or give one to a crystal that really has none.", "Where Cu is beyond divalent, the gap and the moments can be false: r²SCAN with a U gave both to LaCuO₃, whose films are paramagnetic metals (Wang et al., arXiv:2504.07369, 2025)."], "caution": "Some of these results are doubtful; see the notes after them.", "values": {"formation_energy_eV_per_atom": -2.42, "energy_above_hull_meV_per_atom": 0, "band_gap_eV": 0.38, "density_g_per_cm3": 5.75, "volume_Å3_per_atom": 13.74, "magnetic_order": "ferrimagnetic", "kind_of_order_is_decided_in_this_method": false, "net_moment_μB_per_formula_unit": 1.0, "dimensions_of_bonding": 3, "is_polar": false, "nearest_neighbours_Å": {"Ru–O": 1.86, "Cu–O": 2.02, "Sr–O": 2.42}, "neighbours": {"Sr1 and Sr2": "9 O at 2.42 to 2.84 Å", "Cu": "6 O (2 at 2.02 and 4 at 2.05 Å) [CuO₆ octahedron]", "Ru": "6 O at 1.86 to 2.03 Å [RuO₆ octahedron]", "O1 and O4": "2 Ru at 1.94 to 1.96 Å (180° apart) and 4 Sr at 2.70 to 2.71 Å", "O2": "1 Cu at 2.02 Å and 5 Sr (1 at 2.42 and 4 at 2.70 Å)", "O3": "1 Ru at 1.86 Å, 1 Cu at 2.05 Å (Ru–O–Cu 179°) and 4 Sr (2 at 2.63 and 2 at 2.66 Å)", "O5": "1 Ru at 2.03 Å and 5 Sr (1 at 2.44 and 4 at 2.74 to 2.84 Å)"}, "shortest_distances_of_other_pairs_Å": {"Sr–Cu": 3.26, "Sr–Ru": 3.31, "Sr–Sr": 3.66, "Ru–Ru": 3.9, "Cu–Ru": 3.92}, "lowest_mixture_of_other_formulas": [{"formula": "Sr6CuRu2O12", "space_group": "C2/m", "share_of_atoms": 0.6, "formation_energy_eV_per_atom": -2.406, "structure_is_by_analogy": true}, {"formula": "Sr2RuO4", "space_group": "Cmce", "share_of_atoms": 0.4, "formation_energy_eV_per_atom": -2.441, "structure_is_by_analogy": true}], "energy_above_that_mixture_meV_per_atom": 0}, "structure": {"cell": {"a": 8.732, "c": 12.611}, "sites": [["Sr", "4e", 0, 0, 0.352], ["Sr", "16i", 0.0974, 0.2931, 0.1451], ["Cu", "2a", 0, 0, 0], ["Ru", "8h", 0.2, 0.5987, 0], ["O", "4c", 0, 0.5, 0], ["O", "4e", 0, 0, 0.1599], ["O", "8h", 0.103, 0.7886, 0], ["O", "8h", 0.3007, 0.3985, 0], ["O", "16i", 0.0993, 0.2969, 0.3387]], "relaxed_in": "r²SCAN+U (U = 3 eV on Cu)", "before_relaxation": {"source": "a calculated one from the Materials Project", "space_group": "I4/m", "cell": {"a": 8.707, "c": 12.816}, "sites": [["Sr", "4e", 0, 0, 0.3511], ["Sr", "16i", 0.097, 0.2924, 0.1459], ["Cu", "2a", 0, 0, 0], ["Ru", "8h", 0.1998, 0.5961, 0], ["O", "4c", 0, 0.5, 0], ["O", "4e", 0, 0, 0.1623], ["O", "8h", 0.1037, 0.7924, 0], ["O", "8h", 0.3047, 0.3959, 0], ["O", "16i", 0.0995, 0.2996, 0.3378]]}}, "notes_on_the_results": {"notes": ["Through its 9 O, Sr1 shares faces with 5 Sr and 4 Ru, edges with 4 Sr, and corners with 8 Sr and 1 Cu. Through its 9 O, Sr2 shares faces with 5 Sr, 1 Cu and 3 Ru, edges with 4 Sr, and corners with 8 Sr and 1 Ru. Through its 6 O, Cu shares faces with 8 Sr, and corners with 2 Sr and 4 Ru. Through its 6 O, Ru shares faces with 8 Sr, and corners with 2 Sr, 1 Cu and 3 Ru (Ru–O–Ru 180°).", "The magnetic order is undecided, since the runs disagree on how the lowest states rank.", "In its magnetic order, a distortion strains the crystal by up to 0.2% and shifts atoms by up to 0.01 Å, which is averaged out in the structure that is given. Before that averaging, Cu has 6 O (2 at 2.02, 2 at 2.04 and 2 at 2.07 Å).", "Occupations of the d shells' natural orbitals, out of 1 for each spin, with U = 3 eV on Cu: Cu, majority 1.00 × 3, 0.99, 0.98 and minority 1.00, 0.99 × 2, 0.97, 0.35.", "The electrons with a U may settle in several states, and this is the lowest that a search found in this cell.", "Whether the band gap is direct is left open, since the calculated cell is nearly 5 copies of a smaller one, whose bands it folds together.", "The crystal has moments on Ru, which has no U, and in our tests on such compounds the gap in r²SCAN+U was typically a third of HSE06's."]}, "run_times": {"relaxation_and_ground_state": ["The learned potential PET-MAD, first guess at the structure, which DFT may not use (35 atoms): 17 s on 4 vCPUs (AMD EPYC).", "r²SCAN+U single point, 25 runs: from 10 s (35 atoms, 4×4×4 k-mesh, light settings) to 2.9 min (35 atoms, 4×4×4 k-mesh, spin-polarised, light settings) on 16 vCPUs, summing to 23 min.", "r²SCAN+U search for the lowest filling of the orbitals, 2 runs (35 atoms, spin-polarised, light settings): 97 s (8 k-points) and 6.2 min (2×2×2 k-mesh) on 4 vCPUs (Intel Xeon).", "r²SCAN+U relaxation, 8 runs (spin-polarised): from 37 s (35 atoms, 75 k-points, 7 steps) to 6.7 min (35 atoms, 72 k-points, 16 steps) on 16 vCPUs, summing to 23 min.", "r²SCAN+U single point with band energies, 3 runs (35 atoms, 72 k-points, spin-polarised): from 62 s (bands at 15 k-points) to 1.7 min (bands at 72 k-points) on 16 vCPUs (Intel Xeon), summing to 4.3 min.", "Together these used 14 vCPU-hours."]}}